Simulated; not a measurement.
{"formula": "Ag5Zn6", "space_group": "Immm", "property": "plasma frequency and Fermi velocity", "method": {"name": "r²SCAN", "program": "The DFT code and BoltzTraP2 26.3.1", "known_error": "In our tests on 28 metals, its plasma frequencies missed the measured ones by 13% in the median and were mostly too high, most of all in the magnets Fe and FeSn, at 1.7 and 2.6 times the measured."}, "notes": ["BoltzTraP2 interpolated the bands from 2714 irreducible k-points. The sums over the Fermi surface are at 300 K, without spin–orbit coupling. The plasma frequency is Drude's, unscreened. All electrons are taken to have one mean free path λ, which isn't calculated. Correlations that make electrons heavier are left out."], "values": {"plasma_frequency_eV": 7.09, "rms_fermi_velocity_1e5_m_per_s": 10.8, "resistivity_times_mean_free_path_1e-16_ohm_m2": 11.2, "lowest_plasma_frequency_eV": 6.32, "highest_plasma_frequency_eV": 7.49, "resistivity_times_mean_free_path_along_best_axis_1e-16_ohm_m2": 10.4, "resistivity_times_mean_free_path_along_worst_axis_1e-16_ohm_m2": 13.2}, "structure": {"cell": {"a": 4.327, "b": 6.602, "c": 12.288}, "sites": [["Ag", "2a", 0, 0, 0], ["Ag", "4i", 0, 0, 0.3099], ["Ag", "4j", 0.5, 0, 0.1576], ["Zn", "4h", 0, 0.2047, 0.5], ["Zn", "8l", 0, 0.289, 0.1441]], "relaxed_in": "r²SCAN", "starting_structure": "a calculated one from the Alexandria database"}, "ground_state": {"method": "r²SCAN", "program": "dft", "energy_above_hull_meV_per_atom": 49, "magnetic_order": "none"}, "notes_on_the_results": {"notes": ["The plasma frequency is 7.49 eV along a, 7.40 along b and 6.32 along c, with a root mean square of 7.09. On their own k-mesh, these sums have 0.26 states per eV and atom at the Fermi level.", "The resistivity times λ is 10.4 × 10⁻¹⁶ Ω m² along a, 10.5 along b and 13.2 along c, with a harmonic mean of 11.2.", "The remaining notes are on the crystal's structure and ground state.", "The crystal's relaxation began in space group C2/m with 11 atoms in the primitive cell, and ended within 0.03 Å of the higher symmetry of space group Immm."]}, "run_times": {"this_property": ["r²SCAN single point with band energies, 9 runs (11 atoms, 240 k-points): from 16 s (bands at 121 k-points) to 41 s (bands at 848 k-points) on 16 vCPUs (AMD EPYC), summing to 4.0 min.", "BoltzTraP2, band interpolation and Boltzmann transport, 4 runs (11 atoms, 6 bands): from 11 s (848 irreducible k-points) to 43 s (2,714 irreducible k-points) on 4 vCPUs (AMD EPYC), summing to 82 s.", "Together these used 69 vCPU-minutes."]}}